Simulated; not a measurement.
{"formula": "C4H7N3O", "space_group": "P2_1/c", "property": "relaxed structure and formation energy", "method": {"name": "r²SCAN+rVV10", "program": "dft", "known_error": "On molecular and organic crystals with hydrogen in our tests, none with a Hubbard U, it put 14 formation energies 0.1 eV per atom below their measured enthalpies, and made volumes 5% too small, on average. Its competing phases and elements may have used any of our builds. Put on one zero, their energies agreed within 0.13 meV per atom in nine of ten, but about one magnetic run in fifty ended in another state."}, "notes": ["The hull is built from a list of measured and predicted phases of these elements, in the same method. Most of those were relaxed by a learned potential and then loosely by DFT, which in a few left the potential's cell as it was.", "The formation energy leaves out zero-point energy, which matters with so much hydrogen.", "The cohesive energy is relative to free atoms, and not to free molecules.", "An organic compound can lie far above the hull and still keep, since its bonds change only over high barriers.", "The groups are judged by their atoms' distances, and leave out bonds to metals.", "A label such as C1 counts that element's sites, in the structure's order.", "The formation energy is relative to graphite, H₂ molecules, O₂ molecules and N₂ molecules.", "Our list of phases has no other structure of this formula, so none was compared.", "In a crystal of molecules, the gap in r²SCAN+rVV10 was typically 35 to 45% narrower than by G₀W₀ in our tests."], "values": {"formation_energy_eV_per_atom": -0.171, "energy_above_hull_meV_per_atom": 232, "cohesive_energy_eV_per_atom": 4.47, "band_gap_eV": 5.13, "gap_is_direct": false, "least_direct_gap_eV": 5.14, "density_g_per_cm3": 1.49, "volume_Å3_per_atom": 8.41, "magnetic_order": "none", "covalent_groups_of_non_metals_per_formula_unit": {"C4H7N3O": 1}, "dimensions_of_bonding": 0, "is_polar": false, "nearest_neighbours_Å": {"H–O": 1.0, "C–H": 1.08, "C–N": 1.31}, "neighbours": {"C1 and C3": "1 H at 1.08 Å and 2 N at 1.31 to 1.36 Å (N–C–N 110 to 111°)", "C2": "2 H at 1.09 Å (109° apart), 1 N at 1.46 Å and 1 C at 1.52 Å (N–C–C 112°)", "C4": "2 H at 1.10 Å (108° apart), 1 O at 1.42 Å and 1 C at 1.52 Å (O–C–C 111°)", "H1, H2, H4, H5, H6 and H7": "1 C at 1.08 to 1.10 Å", "H3": "1 O at 1.00 Å, facing 1 N at 1.71 Å (O–H···N 177°)", "O": "1 H at 1.00 Å and 1 C at 1.42 Å", "N1 and N3": "1 C at 1.31 Å and 1 N at 1.38 Å (C–N–N 107 to 108°)", "N2": "3 C (1 at 1.35, 1 at 1.36 and 1 at 1.46 Å)"}, "lowest_mixture_of_other_formulas": [{"formula": "NH4CH2O2N", "space_group": "Ibam", "share_of_atoms": 0.367, "formation_energy_eV_per_atom": -0.731, "structure_is_from": "the Materials Project"}, {"formula": "NH3", "space_group": "P2_13", "share_of_atoms": 0.267, "formation_energy_eV_per_atom": -0.365, "structure_is_from": "the Materials Project"}, {"formula": "C", "share_of_atoms": 0.2}, {"formula": "C3H6N6", "space_group": "P2_1/c", "share_of_atoms": 0.167, "formation_energy_eV_per_atom": -0.23}], "energy_above_that_mixture_meV_per_atom": 232}, "measured": ["Measured at 150 K: a = 5.589 Å, b = 14.444 Å, c = 7.013 Å and β = 108.56° (Schmidt et al., Acta Crystallographica E, 2005; COD 2207610). The relaxed volume is 6.0% smaller. In the measured cell, the relaxed fractional coordinates put every atom but H within 0.12 Å of its measured place, and every H within 0.27 Å. A measured place of H is often rough, above all where it was found with X-rays, which hardly see H and put it too near the atom that it is bonded to.", "Measured: volume 8.95 Å³/atom (150 K, diffraction)."], "structure": {"cell": {"a": 5.587, "b": 13.857, "c": 6.84, "beta": 107.69}, "sites": [["C", "4e", 0.0133, 0.1524, 0.4249], ["C", "4e", 0.2198, 0.6092, 0.4412], ["C", "4e", 0.3095, 0.5615, 0.1132], ["C", "4e", 0.437, 0.6747, 0.5487], ["H", "4e", 0.0469, 0.6336, 0.4673], ["H", "4e", 0.1552, 0.1961, 0.3905], ["H", "4e", 0.2085, 0.1395, 0.8486], ["H", "4e", 0.2574, 0.5351, 0.496], ["H", "4e", 0.3939, 0.7487, 0.4913], ["H", "4e", 0.4542, 0.6742, 0.7125], ["H", "4e", 0.4754, 0.519, 0.1841], ["O", "4e", 0.3383, 0.1426, 0.9855], ["N", "4e", 0.0037, 0.634, 0.8915], ["N", "4e", 0.1754, 0.6084, 0.2195], ["N", "4e", 0.2097, 0.5753, 0.9153]], "relaxed_in": "r²SCAN+rVV10", "before_relaxation": {"source": "a measured one from the Crystallography Open Database", "space_group": "P2_1/c", "cell": {"a": 5.589, "b": 14.444, "c": 7.013, "beta": 108.56}, "sites": [["C", "4e", 0.0184, 0.1481, 0.4386], ["C", "4e", 0.2144, 0.6083, 0.4246], ["C", "4e", 0.3098, 0.5642, 0.1055], ["C", "4e", 0.4233, 0.6742, 0.5322], ["H", "4e", 0.055, 0.6261, 0.444], ["H", "4e", 0.146, 0.1827, 0.414], ["H", "4e", 0.232, 0.1432, 0.871], ["H", "4e", 0.253, 0.5444, 0.474], ["H", "4e", 0.375, 0.7367, 0.478], ["H", "4e", 0.439, 0.6743, 0.673], ["H", "4e", 0.455, 0.5293, 0.169], ["O", "4e", 0.346, 0.147, 0.9956], ["N", "4e", 0.0005, 0.6316, 0.8834], ["N", "4e", 0.1714, 0.6074, 0.2071], ["N", "4e", 0.2141, 0.5768, 0.912]]}}, "notes_on_the_results": {"notes": ["DFT reaches this structure both by itself and after a learned potential has taken the relaxation's first steps. No distortion of lower symmetry was looked for, except any that an order of spins or orbitals brings, so the crystal may be unstable against one.", "Its volume ends 6% smaller than in the measured structure from which it began. The calculation leaves out thermal and zero-point expansion.", "The strongest bonds, judged by their lengths, form separate C₄H₇ON₃ groups, and the shortest contact between those is H–N at 1.71 Å. Between atoms other than H it is O–N at 2.71 Å.", "The relaxed crystal is itself among the listed phases, and the Materials Project or the COD lists a sample in its space group.", "No moments survive from a start with parallel spins.", "The band gap is indirect, from a point near k = (0.11, 0, 0.39) to the zone-boundary point k = (0.5, 0, 0). The least direct gap lies at the zone-boundary point k = (0.5, 0, 0). Here k is in the reciprocal axes of the conventional cell."]}, "run_times": {"relaxation_and_ground_state": ["The learned potential PET-MAD, first guess at the structure, which DFT may not use (60 atoms): 20 s on 4 vCPUs (Intel Xeon).", "r²SCAN+rVV10 single point, 2 runs (60 atoms, 18 k-points, spin-polarised): 11 to 14 s each on 16 vCPUs (AMD EPYC).", "r²SCAN+rVV10 relaxation, 4 runs (60 atoms): from 17 s (12 k-points, 11 steps) to 41 s (18 k-points, 16 steps) on 16 vCPUs (AMD EPYC), summing to 96 s.", "r²SCAN+rVV10 single point with band energies, 2 runs (60 atoms, 24 k-points): 13 s (bands at 20 k-points) and 17 s (bands at 42 k-points) on 16 vCPUs (AMD EPYC).", "Together these used 42 vCPU-minutes."]}}